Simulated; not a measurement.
{"formula": "Pd5AgAl6", "space_group": "P2/m", "property": "orbital make-up of the electronic states", "method": {"name": "r²SCAN, with Löwdin's projections of the states", "program": "our DFT code", "known_error": "In our tests on 61 crystals, our DFT code and VASP agreed within 0.05 eV on a centre and 1 point on a share nine times in ten, but another choice of orbitals often changes a share by 10 to 60% of itself, and typically moves a centre by 0.1 eV, or by 0.3 for an early metal's d and 0.7 for a metal's p."}, "notes": ["Our DFT code projects the states on free atoms' orbitals, made orthogonal by Löwdin's method, and our own script averages over energy, so counts and shares are approximate.", "A shell's centre is the mean energy of the middle 80% of its filled states, over all its element's atoms, and its marks are the means around their 10% and 90% points. Its count includes its share of the bonds, so a formally empty shell has one too.", "Energies are from the Fermi level, and states are counted down to −12 eV, or −17 for Al 3p. A shell may have gaps between its marks, so its centre is a mean and needn't be a level. Weight in a distant band can pull a mark far out, and the centre too.", "Densities of states are of both spins, and are converged to about 5%, except beside narrow peaks and in dips. Those at the Fermi level are averaged over about 0.1 eV, so beside a steep edge they take in its tail.", "The rest of the states lies in shells that aren't named, such as most elements' outer s, or in no orbital, as between the atoms. Most metals' empty p shells aren't projected on, so their neighbours' counts and shares take in part of that weight."], "values": {"filled_shells": {"Pd 4d": {"electrons_per_atom": 9.4, "centre_eV": -4.13, "lower_mark_eV": -6.1, "upper_mark_eV": -2.3}, "Ag 4d": {"electrons_per_atom": 9.7, "centre_eV": -6.3, "lower_mark_eV": -7.5, "upper_mark_eV": -4.4}, "Al 3p": {"electrons_per_atom": 2.2, "centre_eV": -4.32, "lower_mark_eV": -8.1, "upper_mark_eV": -0.7}}, "states_at_the_fermi_level_per_eV_per_atom": 0.27, "mean_states_per_eV_per_atom_in_ranges_from_the_fermi_level": {"−1.5 to 0 eV": 0.38, "−0.3 to 0 eV": 0.29, "0 to 0.3 eV": 0.25, "0 to 1.5 eV": 0.2}, "shares_at_the_fermi_level_percent": {"Al 3p": 52, "Pd 4d": 27, "Ag 4d": 2, "the rest": 20}, "states_at_the_fermi_level_per_eV_per_atom_of_its_element": {"Pd 4d": 0.17, "Ag 4d": 0.054, "Al 3p": 0.28}}, "structure": {"cell": {"a": 4.334, "b": 6.144, "c": 6.866, "beta": 108.15}, "sites": [["Pd", "1a", 0, 0, 0], ["Pd", "2m", 0.3346, 0, 0.6695], ["Pd", "2n", 0.3344, 0.5, 0.6695], ["Ag", "1b", 0, 0.5, 0], ["Al", "2j", 0.5, 0.2418, 0], ["Al", "4o", 0.1708, 0.2465, 0.341]], "relaxed_in": "r²SCAN", "starting_structure": "a calculated one from the Alexandria database"}, "ground_state": {"method": "r²SCAN", "program": "our DFT code", "energy_above_hull_meV_per_atom": 49, "magnetic_order": "none"}, "notes_on_the_results": {"notes": ["Within 1.5 eV of the Fermi level the density of states, per eV and atom and averaged over about 0.1 eV, is highest (0.50) at −1.25 eV. It stays above half of that from −1.78 to +0.13 eV, which reaches beyond those 1.5 eV. Within 1.5 eV of the Fermi level it is lowest (0.14) at the upper end of that range.", "The remaining notes are on the crystal's structure and ground state.", "The crystal's structure is within 0.1 Å of space group Cmmm."]}, "run_times": {"this_property": ["Our DFT code, r²SCAN single point with density of states (12 atoms, 324 k-points, 1,760-point k-mesh for the density of states): 41 s on 16 vCPUs (AMD EPYC)."]}}